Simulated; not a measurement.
{"film": "RhAl", "face": "RhAl(110)", "precursor": "RhF6", "co_reactants": ["AlH(CH3)2"], "about": "A calculated cycle of thermal atomic layer deposition (ALD), in growth on one face of the film itself, so it says nothing of nucleation on another material. Its values are calculated, and use a measurement only where they say so. The precursor and the process may never have been tried, and volatility wasn't calculated. * marks an adsorbed species, (g) a gas and (s) a solid. Formulas show which atoms are joined, and no multiple bonds.", "caveat": "In rev-vdW-DF2's tests of this slab with Cl, CO and an adatom, a finer k-mesh than the energies' moved an energy of adsorption by up to 0.04 eV (2.3%), a wider cell (where the site was the same) by 0.009 eV (0.5%), and more held layers by 0.06 eV (3.7%), where the percentages are of those energies' mean size.", "series": ["Thermal ALD on RhAl(110) with AlH(CH3)2, in which the metal's precursor changes", "Thermal ALD on RhAl(110) from RhF6, in which the co-reactant changes", "Thermal ALD from RhF6 and AlH(CH3)2, in which the film or its face changes"], "conditions": "RhF6 at 10 Pa for 2 s, then AlH(CH3)2 at 100 Pa for 10 s, each followed by 5 s in vacuum. Single AlH(CH3)2 units are in equilibrium with larger molecules, which are taken to land as such units with no barrier.", "method": {"slab": "The slab was cut from the crystal at rev-vdW-DF2's lattice (a = 2.990 Å), and is 6.4 Å thick, with its lowest 50% of atoms held and Al and Rh outermost. In rev-vdW-DF2 it had the lowest surface energy of 8 endings of 5 low-index faces that aren't polar, each in its smallest cell, at chemical potentials midway between those of the film's equilibria with its two neighbouring solids.", "dft": "Plane-wave PAW DFT in our DFT code. Each adsorbed fragment and each step was calculated alone on a slab about 11 to 14 Å wide. Learned potentials proposed poses and paths, and rev-vdW-DF2 gave the structures and the adsorbates' harmonic vibrations. r²SCAN+rVV10, optB88-vdW and RPBE are single points on those. optB88-vdW is close kin to rev-vdW-DF2, so their agreement shows little. RPBE has no dispersion, and can leave a molecule unbound on those structures, which acts as a false barrier to its landing, so its kinetics means little for bulky precursors.", "network": "The steps were listed by rule: the loss of each ligand, the scissions of small fragments, chosen transfers of H and of ligands, and the ways to volatile products. A step outside that list may be faster. A metal complex or silane that any of our cycles doses is taken only in the pose in which it lands, even where a step makes it on the face. Some have a form that is lower by 0.2 to about 2 eV, so such a step can be far too slow. No step here joins C* to C2*, which can matter. The co-reactant by itself runs on all this cycle's steps, which depend on the precursor's ligands, so its own deposit, and whether growth counts as self-limited, can differ greatly between cycles on one face.", "rates": "Harmonic transition-state theory, on the adsorbates' own modes less a saddle's lowest, with those under 50 cm⁻¹ raised to that, and ideal gases with their full entropy. There's no tunnelling, and equivalent paths count once. Diffusion and a molecule's landing in its adsorbed state are assumed to have no barrier. An atom joins or leaves a solid, with no barrier, as a bare adatom. On a flat face a lone one usually lies well above the solid, so the last ligand may leave more easily at a real step or island. A metal atom can also do so with one of the face's O, as at a kink, and in a further run with one halogen. Either can give etching, which may or may not be real. Where DFT's layers of a compound film's own elements, or of Al or Zn, gather into islands, atoms also pass straight between those and the solids, which can speed etching as well as growth, though a step's values are a lone adatom's. Other atoms first have to leave theirs.", "simulation": "Our own mean-field rate equations, with 15 sites a nm² and nothing fitted to measurements, ran from the clean face for up to 100 cycles. Residues can go on building up for thousands, so even a growth that isn't marked as still changing may later fall, or stop. By-products never return, one with a metal, Si or B but no C or H leaves no faster than its vapour pressure in that functional allows (where it isn't also a reactant, and the calculated solids and 100 Pa of O2 can make it up; RPBE's is often many powers of ten above the others', and can give false etching), and the face keeps its structure. In a cycle, residues stay on top and block the face, and a solid that their chemical potentials favour is only noted. The precursor was also run by itself, on the steps that all its cycles on this face share, and once more with its metal's carbides, nitrides, oxides and phosphides free to grow and one atomic layer of the film within reach. Any carbon of its own can also become graphite, with no barrier, in a third such run, and in no other. In those three its own O, and its N except on a nitride, are crowded as its other fragments are. No other solid has a surface of its own, so the model can miss the growth of an oxide that ends a real window. The cycles ended sooner only where they repeated exactly, or were very slow to integrate. Any others are marked as still changing if their deposit varied by over 5% plus 0.005 atoms a nm² in the last 30, unless they swing. A swing's mean can depend on the time steps. The metal and each calculated compound of the film's two elements can grow, with no barrier to nucleation or to mixing, though a bare metal atom reaches a compound only through its pure solid, and one atomic layer of the earlier film can react in each cycle, or in the whole of a reactant's run by itself. Many windows rest on that depth. Bare foreign adatoms that are under 1e-20 a site name no solid, unless the face also holds islands of them, or bare carbon chains.", "crowding": "A fragment's binding weakens as in DFT's layers of it, or of one with the same two or more atoms other than H, and steeply beyond the densest, which a small cell can make too sharp for a large ligand. Any other, and NH3, is raised by the layer's spreading pressure times its van der Waals footprint, and if it's volatile by at most its binding. Any attraction in DFT's layers is left out, unless single atoms gather into islands. A gas with a calculated vapour pressure counts as volatile above 1e-4 Pa, a sharp switch that can itself start or stop the growth. Only this cycle's own layers lend their curves, so another cycle on this face may crowd the same fragment differently. A molecule that may lie on top of the layer takes almost no room, so one that evaporates slowly can pile up past a layer. A metal complex's saddle is raised as its reactants are, and any other by the mean of its two sides. There are no hydrogen bonds between unlike species, so NH3 and H2O are hindered too much. In 5678 of our rev-vdW-DF2 calculations of a fragment or a saddle in a layer of another, made after this rule was chosen, the mean rise was 0.52 eV, and 0.80 eV by this rule, whose mean error was 0.50 eV (77% of the rises' mean size). 40% of those layers were of O, CO, Cl or F, and 75% on pure metals. A full layer can jam, since a step's products need their whole size in it, which can give a false lack of growth. Growth can be very sensitive to those sizes: making one residue 7% smaller cut one cycle's a hundredfold, and giving fragments that differ only in H their own sizes, in place of one, moved some onsets by over 200 K, in several functionals alike. The model also assumes that H crowds only H, that bare metal atoms crowd only each other, that a co-reactant's own O, N, halogen, Si, B, Al or Zn species crowd only each other (but for O beside a halide or oxide precursor), and that all the rest crowd each other. In DFT's layers those groups do crowd each other. The assumption stands in for a real layer's defects and for reactions on top of it, so the groups' amounts can add up to more than a real face holds. One further run has a single group."}, "checks_against_measurements": ["This model missed our pass mark against published processes (70% of each outcome right, and temperatures within 50 K, better than guessing their median and 75% in order). So did an earlier version, whose cases guided its changes. It ran at its own doses, on flat faces, and is fitted to no case, but wasn't built blind to any. Growth counted, self-limited or not, at any temperature that the paper tried, unless one foreign solid stayed favoured. The figures are rev-vdW-DF2's. Its new cases are too few for a pass. Of 6 processes that grew the metal, it grew it in 3, but all of those are just old cases with one more dose. In 6 that grew an oxide or a nitride, it grew no metal, but nothing else either. For 7 precursors, its temperatures of decomposition were a mean 219 K from the published ones (42% of the absolute temperature; +162 K with its sign), or 120 K (23%; +40 K) if their carbon can become graphite, against 85 K for guessing their median. Many of the published ones are only upper bounds, and one is disputed. On the old cases, which are no test of the changes, it grew the metal in 19 of the 24 that did (RPBE in 4, and rev-vdW-DF2 in 2 if every adsorbate crowds every other), and wrongly in 3 of the 11 that didn't. It was off by 78 K (16%; +58 K) in 18 lowest reported temperatures of growth, against 47 K for guessing, and by 267 K (50%; +255 K) in 8 of decomposition, or 126 K (24%; +37 K) with graphite, against 86 K. Temperatures outside 50 to 650 °C count as those ends, and without graphite 9 of the 15 precursors didn't decompose below 650 °C. Most of the processes that grew the metal burn the ligands of Ru, Rh or Ir, and none confirms the model's growth from a chloride, or of a silicide or an aluminide.", "Against the tabulated enthalpies of 26 whole reactions of 12 precursors (halides, carbonyls and RuO₄), for each molecule of precursor, the mean absolute error was 1.57 eV (47% of the mean size) in rev-vdW-DF2, 1.59 (47%) in r²SCAN+rVV10, 1.94 (57%) in optB88-vdW and 1.76 (52%) in RPBE. Every one was too far uphill in every method, so the methods' spread doesn't show this error. VASP repeated three of them in all but RPBE, and was a further 0.05 to 0.36 eV uphill (2% to 13% of the error). In rev-vdW-DF2, 93 differences between them of over 0.3 eV (5.1 on average) were 15% off, and 95% had the right sign. So rev-vdW-DF2 missed our pass mark (0.5 eV and 15%). For 3 that burn two precursors' ligands, the mean absolute error was 5.53 eV (8.9% of the mean size) in rev-vdW-DF2, 4.46 (7.1%) in r²SCAN+rVV10, 5.67 (9.1%) in optB88-vdW and 4.88 (7.8%) in RPBE. So rev-vdW-DF2 missed our pass mark (the same).", "Against 15 barriers of small molecules on Ru, Rh, Ir and NiAl, derived from measurements (three are those of functionals that match molecular beams, one of them RPBE), the mean absolute error was 0.41 eV (46% of the mean size) in rev-vdW-DF2, 0.50 (55%) in r²SCAN+rVV10, 0.35 (39%) in optB88-vdW and 0.16 (18%) in RPBE. On average rev-vdW-DF2 put the 7 from the gas 0.56 eV (77%) too low, the 5 splittings on the surface 0.29 eV (31%) too low and the 3 recombinations 0.28 eV (22%) too high. In rev-vdW-DF2, 29 differences between them of over 0.2 eV (0.87 on average) were 58% off, and 86% had the right sign. So rev-vdW-DF2 missed our pass mark (0.2 eV and 25%, with differences under 50% off and 85% right in sign). RPBE met it. Trends between faces are barely tested. No measured case had a halogen, a precursor or a large ligand, or was on Mo or a silicide.", "Against 9 binding energies of H, O and small molecules on Ru, Rh and Ir, derived from measurements, the mean absolute error was 0.33 eV (29% of the mean size) in rev-vdW-DF2, 0.49 (43%) in r²SCAN+rVV10, 0.33 (29%) in optB88-vdW and 0.29 (25%) in RPBE. In rev-vdW-DF2, all of them were too strong. RPBE's error is mostly that of NH₃ and two alkanes, which it binds too weakly or not at all. In rev-vdW-DF2, 7 differences between them of over 0.2 eV (0.61 on average) were 25% off, and 100% had the right sign. So rev-vdW-DF2 missed our pass mark (0.2 eV and 25%, with differences under 50% off and 85% right in sign). Trends between faces are barely tested. No measured case had a halogen, a precursor or a large ligand, or was on Mo or a compound."], "this_network": {"fragments": 51, "steps": {"with a saddle": 66, "with no saddle on their lowest proposed path": 2, "with an estimated top": 11, "dropped, since a fragment of theirs falls apart by itself": 2, "left out for want of a value": 2}, "layers": 11, "left_out": ["Rh(CH3)F5* + H* → RhF5* + CH4*", "RhHF5* + H* → RhF5* + H2*"]}, "how_steps_are_given": "Each functional's list is the reaction energy and the barrier (electronic, in eV), and log10 of the rate constant per second at 200, 300 and 400 °C. All are for the bare face, and count from reactants that lie apart, so crowding changes them. A rate is the constant times each reactant's coverage, and a landing's is for one site at its dose's pressure. The bonds and the prefactor are rev-vdW-DF2's, and the prefactor goes with the electronic barrier at 300 °C. The lists of fastest steps rank only scissions, chosen transfers and desorption, and not additions or most other reverse steps, which may be faster.", "cycle": {"simulation": "rev-vdW-DF2's at 100 °C", "outcome": "self-limited growth, off the film's composition", "its last cycle's balance for each Rh atom, to two figures, without traces but with side reactions, which an endless supply of gas can make huge": "2.2 RhF6(g) + 2.9 [AlH(CH3)2]2(g) + 0.2 AlH(CH3)2(g) → Rh(s) + 1.1 RhF5(g) + 1.6 Al(CH3)3(g) + 1.7 Al(CH3)2F(g) + 0.1 RhF4(g) + 2.7 Al(CH3)F2(g) + 0.15 C2H4(g) + 2.8 H2(g) + 0.73 CH4(g) + 0.14 HF(g)", "doubt": "For its gases to leave at 100 °C, the model's crowding has to weaken their binding: RhF5's by at least 5.8 eV. On a real face they may stay, or react in another way.", "route": "One closed route along that cycle's net flows, for one unit of Rh. Others run beside it, so its net reaction needn't be the balance.", "net": {"reaction": "RhF6(g) + 3 [AlH(CH3)2]2(g) → Rh(s) + 1/2 Al(CH3)3(g) + 5 Al(CH3)2F(g) + 1/2 Al(CH3)F2(g) + 3 H2(g)", "electronic energy, and free energy at 200, 300 and 400 °C with each gas at 1 bar, in eV": {"rev-vdW-DF2": [-13.9, -17.88, -18.66, -19.44], "r²SCAN+rVV10": [-13.7, -17.69, -18.46, -19.25], "optB88-vdW": [-13.83, -17.81, -18.59, -19.37], "RPBE": [-13.86, -17.85, -18.62, -19.4]}, "agreement": "The functionals agree on the sign at 300 °C, where they differ by up to 0.20 eV, or 1% of its mean size.", "by_other_methods": {"about": "Enthalpy at 298 K, partly from measurement. The gases and the solid's free atoms are in each method, in Gaussians, with rev-vdW-DF2's vibrations. The atoms condense by their elements' measured enthalpies of sublimation (CRC Handbook, 2000), and a compound forms from its elements in rev-vdW-DF2. It has no spin–orbit coupling, whose lowering of a heavy atom would put deposition further downhill. No rate or simulation uses it. Against the tabulated enthalpies of 12 reductions of gaseous halides and oxides by H₂, the mean absolute error was 0.46 eV (20% of the mean size) in ωB97M-V, 0.55 (23%) in ωB97M(2) and 0.35 (15%) in CCSD(T). So ωB97M-V missed our pass mark (0.5 eV and 15%). On the 26 reactions by which the slabs' methods were checked, the mean absolute error was 0.72 eV (21% of the mean size) in ωB97M-V, 0.85 (25%) in ωB97M(2) and 0.32 (9.4%) in CCSD(T). On the 3 that burn ligands, the mean absolute error was 1.68 eV (2.7% of the mean size) in ωB97M-V, 1.68 (2.7%) in ωB97M(2) and 0.32 (2.1%) in CCSD(T) (on the 1 that gave a value). No scored case had Rh or Ir.", "enthalpy_at_25_°C_eV": {"CCSD(T)": -17.58, "ωB97M-V": -17.41, "ωB97M(2)": -16.48}}}, "doses": [{"dose": "RhF6", "sum": "RhF6(g) + 1/2 Al(CH3)* → RhF5* + 1/2 Al(CH3)F2(g)", "steps": [{"step": "RhF6(g) → RhF6*", "rev-vdW-DF2": [-5.4, 0.0, 3.7, 3.7, 3.7], "r²SCAN+rVV10": [-6.0, 0.0, 3.7, 3.7, 3.7], "optB88-vdW": [-5.74, 0.0, 3.7, 3.7, 3.7], "RPBE": [-4.34, 0.0, 3.7, 3.7, 3.7]}, {"step": "RhF6* → RhF5* + F*", "note": "Its lowest proposed path had no saddle. Any further barrier is the height of a pose on that path over the lowest one.", "rev-vdW-DF2": [-3.31, 0.0, 13.0, 13.1, 13.1], "r²SCAN+rVV10": [-3.48, 0.0, 13.0, 13.1, 13.1], "optB88-vdW": [-3.47, 0.0, 13.0, 13.1, 13.1], "RPBE": [-3.27, 0.0, 13.0, 13.1, 13.1], "log10_prefactor": 13.1}, {"step": "Al(CH3)* + F* → Al(CH3)F*", "times": "1/2", "rev-vdW-DF2": [-0.69, 0.08, 11.3, 11.5, 11.6], "r²SCAN+rVV10": [-0.7, 0.18, 10.3, 10.6, 10.8], "optB88-vdW": [-0.69, 0.06, 11.6, 11.7, 11.8], "RPBE": [-0.59, 0.11, 11.0, 11.2, 11.4], "bonds_at_the_saddle": "Al–F 2.57 Å", "log10_prefactor": 12.2}, {"step": "Al(CH3)F* + F* → Al(CH3)F2*", "times": "1/2", "rev-vdW-DF2": [-0.6, 0.03, 11.7, 11.8, 11.8], "r²SCAN+rVV10": [-0.66, 0.03, 11.7, 11.7, 11.8], "optB88-vdW": [-0.62, 0.02, 11.8, 11.9, 11.9], "RPBE": [-0.53, 0.06, 11.4, 11.5, 11.6], "bonds_at_the_saddle": "Al–F 3.15 Å", "log10_prefactor": 12.0}, {"step": "Al(CH3)F2* → Al(CH3)F2(g)", "times": "1/2", "rev-vdW-DF2": [1.84, 1.84, -1.3, 1.9, 4.2], "r²SCAN+rVV10": [2.11, 2.11, -4.2, -0.4, 2.2], "optB88-vdW": [1.93, 1.93, -2.2, 1.2, 3.6], "RPBE": [1.1, 1.1, 6.5, 8.4, 9.7], "log10_prefactor": 18.1}]}, {"dose": "AlH(CH3)2", "sum": "3 [AlH(CH3)2]2(g) + RhF5* → Rh(s) + 1/2 Al(CH3)3(g) + 5 Al(CH3)2F(g) + 1/2 Al(CH3)* + 3 H2(g)", "steps": [{"step": "[AlH(CH3)2]2(g) → 2 AlH(CH3)2*", "times": "3", "rev-vdW-DF2": [-3.31, 0.0, 4.8, 4.4, 2.9], "r²SCAN+rVV10": [-3.69, 0.0, 4.9, 4.8, 4.2], "optB88-vdW": [-3.16, 0.0, 4.8, 4.5, 3.1], "RPBE": [-2.02, 0.0, 4.7, 3.1, 1.5]}, {"step": "RhF5* → RhF4* + F*", "rev-vdW-DF2": [-1.76, 0.02, 12.4, 12.4, 12.5], "r²SCAN+rVV10": [-1.57, 0.08, 11.7, 11.8, 12.0], "optB88-vdW": [-1.79, 0.02, 12.3, 12.4, 12.4], "RPBE": [-1.5, 0.04, 12.2, 12.2, 12.3], "bonds_at_the_saddle": "Rh–F 2.70 Å", "log10_prefactor": 12.6}, {"step": "AlH(CH3)2* → Al(CH3)2* + H*", "times": "6", "rev-vdW-DF2": [0.02, 0.05, 12.3, 12.4, 12.4], "r²SCAN+rVV10": [-0.07, 0.05, 13.0, 13.1, 13.1], "optB88-vdW": [0.12, 0.12, 11.2, 11.4, 11.6], "RPBE": [0.13, 0.13, 11.1, 11.4, 11.6], "bonds_at_the_saddle": "Al–H 2.67 Å", "log10_prefactor": 12.8}, {"step": "RhF4* → RhF3* + F*", "note": "In DFT further bonds parted beyond its top.", "rev-vdW-DF2": [9.1, 10.2, 10.9], "r²SCAN+rVV10": [0.67, 0.67, 7.4, 8.7, 9.7], "optB88-vdW": [0.63, 0.63, 7.8, 9.0, 9.9], "RPBE": [11.9, 12.3, 12.6], "bonds_at_the_saddle": "Rh–F 3.02 Å", "log10_prefactor": 14.6}, {"step": "Al(CH3)2* → Al(CH3)* + CH3*", "times": "1/2", "rev-vdW-DF2": [-0.3, 10.3, 10.7, 11.0], "r²SCAN+rVV10": [-0.35, 0.29, 9.8, 10.3, 10.7], "optB88-vdW": [0.2, 10.8, 11.2, 11.4], "RPBE": [10.3, 10.7, 11.0], "bonds_at_the_saddle": "Al–C 2.70 Å", "log10_prefactor": 12.9}, {"step": "Al(CH3)2* + CH3* → Al(CH3)3*", "times": "1/2", "rev-vdW-DF2": [0.13, 0.13, 11.5, 11.9, 12.1], "r²SCAN+rVV10": [0.29, 0.29, 9.8, 10.5, 11.0], "optB88-vdW": [0.01, 0.05, 12.6, 12.7, 12.7], "RPBE": [0.05, 0.07, 12.4, 12.5, 12.6], "bonds_at_the_saddle": "Al–C 3.10 Å", "log10_prefactor": 13.1}, {"step": "Al(CH3)3* → Al(CH3)3(g)", "times": "1/2", "rev-vdW-DF2": [1.47, 1.47, 2.9, 5.4, 7.2], "r²SCAN+rVV10": [1.67, 1.67, 0.7, 3.7, 5.7], "optB88-vdW": [1.43, 1.43, 3.3, 5.8, 7.5], "RPBE": [0.42, 0.42, 13.0, 13.1, 13.1], "log10_prefactor": 18.3}, {"step": "RhF3* → RhF2* + F*", "rev-vdW-DF2": [-0.9, 7.5, 8.4, 9.1], "r²SCAN+rVV10": [-0.85, 0.3, 9.7, 10.2, 10.6], "optB88-vdW": [-0.99, 0.45, 8.2, 9.0, 9.5], "RPBE": [-0.88, 0.59, 6.6, 7.7, 8.5], "bonds_at_the_saddle": "Rh–F 2.15 Å", "log10_prefactor": 12.9}, {"step": "RhF2* → RhF* + F*", "note": "In DFT further bonds parted beyond its top.", "rev-vdW-DF2": [0.16, 0.46, 8.6, 9.5, 10.1], "r²SCAN+rVV10": [0.61, 7.0, 8.2, 8.9], "optB88-vdW": [0.19, 0.39, 9.4, 10.1, 10.6], "RPBE": [-0.01, 0.42, 9.1, 9.9, 10.4], "bonds_at_the_saddle": "Rh–F 2.41 Å", "log10_prefactor": 13.5}, {"step": "RhF* → Rh* + F*", "rev-vdW-DF2": [-0.54, 0.41, 8.3, 9.0, 9.6], "r²SCAN+rVV10": [-0.56, 0.35, 8.9, 9.5, 10.0], "optB88-vdW": [-0.63, 0.38, 8.6, 9.3, 9.8], "RPBE": [-0.52, 0.5, 7.3, 8.2, 8.9], "bonds_at_the_saddle": "Rh–F 2.50 Å", "log10_prefactor": 12.6}, {"step": "Al(CH3)2* + F* → Al(CH3)2F*", "times": "5", "rev-vdW-DF2": [-0.85, 0.03, 12.7, 12.7, 12.8], "r²SCAN+rVV10": [-0.89, 0.16, 11.3, 11.5, 11.7], "optB88-vdW": [-0.85, 0.0, 13.0, 13.1, 13.1], "RPBE": [-0.71, 0.0, 13.0, 13.1, 13.1], "bonds_at_the_saddle": "Al–F 3.19 Å", "log10_prefactor": 13.0}, {"step": "Al(CH3)2F* → Al(CH3)2F(g)", "times": "5", "rev-vdW-DF2": [1.71, 1.71, 0.9, 3.9, 6.0], "r²SCAN+rVV10": [2.01, 2.01, -2.3, 1.3, 3.7], "optB88-vdW": [1.68, 1.68, 1.2, 4.2, 6.2], "RPBE": [0.74, 0.74, 11.3, 12.5, 13.1], "log10_prefactor": 18.9}, {"step": "2 H* → H2*", "times": "3", "rev-vdW-DF2": [0.47, 0.48, 7.8, 8.9, 9.7], "r²SCAN+rVV10": [0.49, 0.49, 7.6, 8.8, 9.6], "optB88-vdW": [0.45, 0.48, 8.0, 9.1, 9.9], "RPBE": [0.43, 0.45, 8.3, 9.3, 10.0], "bonds_at_the_saddle": "H–H 1.18 Å", "log10_prefactor": 13.2}, {"step": "H2* → H2(g)", "times": "3", "rev-vdW-DF2": [0.52, 0.52, 9.4, 10.3, 10.9], "r²SCAN+rVV10": [0.71, 0.71, 7.3, 8.5, 9.4], "optB88-vdW": [0.41, 0.41, 10.5, 11.2, 11.6], "RPBE": [0.3, 0.3, 11.7, 12.1, 12.5], "log10_prefactor": 14.8}, {"step": "Rh* → Rh(s)", "reaction_energy_eV": {"rev-vdW-DF2": -1.04, "r²SCAN+rVV10": -1.07, "optB88-vdW": -0.93, "RPBE": -0.76}}]}]}, "competing_reactions": {"fastest_steps_of_each_reactant_and_ligand": {"RhF6*": [{"step": "RhF6* + Al(CH3)2* → RhF5* + Al(CH3)2F*", "note": "Its top isn't a converged saddle, but is held where a learned potential's was.", "rev-vdW-DF2": [-4.16, 0.0, 13.0, 13.1, 13.1], "r²SCAN+rVV10": [-4.37, 0.0, 13.0, 13.1, 13.1], "optB88-vdW": [-4.32, 0.0, 13.0, 13.1, 13.1], "RPBE": [-3.98, 0.0, 13.0, 13.1, 13.1], "log10_prefactor": 13.1}, {"step": "RhF6* → RhF5* + F*", "values": "as above"}, {"step": "RhF6* + H* → RhF5* + HF*", "note": "Its top isn't a converged saddle, but is held where a learned potential's was.", "rev-vdW-DF2": [-2.22, 0.0, 13.0, 13.1, 13.1], "r²SCAN+rVV10": [-2.26, 0.0, 13.0, 13.1, 13.1], "optB88-vdW": [-2.33, 0.0, 13.0, 13.1, 13.1], "RPBE": [-2.39, 0.0, 13.0, 13.1, 13.1], "log10_prefactor": 13.1}, {"step": "RhF6* → RhF6(g)", "rev-vdW-DF2": [5.4, 5.4, -41.4, -31.5, -24.6], "r²SCAN+rVV10": [6.0, 6.0, -47.8, -36.8, -29.1], "optB88-vdW": [5.74, 5.74, -45.1, -34.6, -27.2], "RPBE": [4.34, 4.34, -30.2, -22.3, -16.7], "log10_prefactor": 15.9}], "AlH(CH3)2*": [{"step": "AlH(CH3)2* → Al(CH3)2* + H*", "values": "as above"}, {"step": "RhF6* + AlH(CH3)2* → AlH(CH3)2F* + RhF5*", "note": "Its top isn't a converged saddle, but is held where a learned potential's was.", "rev-vdW-DF2": [-4.14, 0.11, 10.5, 10.7, 10.8], "r²SCAN+rVV10": [-4.49, 0.0, 12.8, 12.6, 12.4], "optB88-vdW": [-4.2, 0.1, 10.6, 10.8, 10.9], "RPBE": [-3.85, 0.49, 6.5, 7.4, 8.0], "log10_prefactor": 11.7}, {"step": "AlH(CH3)2* → AlH(CH3)* + CH3*", "note": "Its top isn't a converged saddle, but is held where a learned potential's was.", "rev-vdW-DF2": [-0.19, 9.4, 9.8, 10.1], "r²SCAN+rVV10": [-0.35, 0.14, 10.4, 10.7, 10.9], "optB88-vdW": [-0.06, 0.29, 8.9, 9.4, 9.8], "RPBE": [-0.05, 0.38, 7.9, 8.6, 9.1], "log10_prefactor": 11.9}, {"step": "AlH(CH3)2* → AlH(CH3)2(g)", "rev-vdW-DF2": [2.43, 2.43, -8.3, -4.0, -1.0], "r²SCAN+rVV10": [2.72, 2.72, -11.4, -6.5, -3.1], "optB88-vdW": [2.36, 2.36, -7.6, -3.4, -0.5], "RPBE": [1.69, 1.69, -0.5, 2.5, 4.6], "log10_prefactor": 17.4}], "CH3*": [{"step": "CH3* → CH2* + H*", "rev-vdW-DF2": [0.26, 0.64, 7.1, 8.1, 8.9], "r²SCAN+rVV10": [0.29, 0.7, 6.5, 7.6, 8.4], "optB88-vdW": [0.32, 0.71, 6.4, 7.5, 8.4], "RPBE": [0.34, 0.7, 6.5, 7.7, 8.5], "bonds_at_the_saddle": "C–H 1.73 Å", "log10_prefactor": 13.8}, {"step": "CH3* → CH3(g)", "rev-vdW-DF2": [1.93, 1.93, -3.2, 0.2, 2.5], "r²SCAN+rVV10": [1.9, 1.9, -2.9, 0.4, 2.7], "optB88-vdW": [1.83, 1.83, -2.2, 1.0, 3.3], "RPBE": [1.36, 1.36, 2.9, 5.2, 6.8], "log10_prefactor": 17.1}]}, "the_precursor_alone": {"about": "One dose and purge of the precursor on the clean face at 400 °C, in rev-vdW-DF2's simulation.", "gases_given_off_less_taken_up_per_nm2": {"RhF6(g)": -17, "RhF5(g)": 12, "RhF4(g)": 3.1, "AlF(g)": 0.78, "AlF3(g)": 0.56}, "left_on_each_nm2": {"F*": 15, "AlF3*": 4.8, "Rh*": 0.52}, "doubt": "For its gases to leave at 400 °C, the model's crowding has to weaken their binding: RhF5's by at least 4.8 eV and RhF4's by at least 3.9 eV. On a real face they may stay, or react in another way.", "one_of_its_routes": "RhF6(g) → RhF5(g) + F*", "steps": [{"step": "RhF6(g) → RhF6*", "values": "as above"}, {"step": "RhF6* → RhF5* + F*", "values": "as above"}, {"step": "RhF5* → RhF5(g)", "rev-vdW-DF2": [7.18, 7.18, -59.2, -46.0, -36.8], "r²SCAN+rVV10": [7.86, 7.86, -66.5, -52.0, -41.9], "optB88-vdW": [7.57, 7.57, -63.4, -49.5, -39.7], "RPBE": [6.04, 6.04, -47.0, -36.0, -28.2], "log10_prefactor": 17.1}]}, "by_thermodynamics": {"about": "Each reactant's most favourable overall reaction by itself or with the film, whatever its rate, among the calculated solids and this network's gases, by rev-vdW-DF2's free energy at 300 °C.", "RhF6": {"reaction": "2 RhAl(s) + RhF6(g) → 2 AlF3(s) + 3 Rh(s)", "electronic energy, and free energy at 200, 300 and 400 °C with each gas at 1 bar, in eV": {"rev-vdW-DF2": [-16.15, -14.95, -14.73, -14.5], "r²SCAN+rVV10": [-17.1, -15.91, -15.68, -15.45], "optB88-vdW": [-16.87, -15.68, -15.45, -15.22], "RPBE": [-13.9, -12.7, -12.48, -12.25]}, "agreement": "The functionals agree on the sign at 300 °C, where they differ by up to 3.20 eV, or 22% of its mean size."}, "AlH(CH3)2": {"reaction": "4/9 RhAl(s) + AlH(CH3)2(g) → 2/9 Rh2Al5(s) + 1/12 Al4C3(s) + 7/4 CH4(g)", "electronic energy, and free energy at 200, 300 and 400 °C with each gas at 1 bar, in eV": {"rev-vdW-DF2": [-1.83, -1.83, -1.86, -1.87], "r²SCAN+rVV10": [-1.99, -1.99, -2.01, -2.03], "optB88-vdW": [-1.73, -1.73, -1.75, -1.77], "RPBE": [-1.73, -1.73, -1.75, -1.77]}, "agreement": "The functionals agree on the sign at 300 °C, where they differ by up to 0.26 eV, or 14% of its mean size."}}, "decomposition_in_the_gas": {"method": "Single points in Gaussian bases in our DFT code, on PBE0-D3(BJ) structures, for the single steps that a search with the learned potential OrbMol-v2 found likeliest. Saddles have transition-state theory's rates, and bonds that break without one a ceiling, from rejoining at every collision. The rates are for 10 Pa of the vapour in 100 Pa of N2, and are forward ones alone, so less is lost where the products rejoin. Surfaces, chains and routes of several steps aren't counted, and can be far faster. Against 5 measured rates of silanes' and aluminium alkyls' eliminations at high pressure, the rates were off by a mean factor of 18.1 in ωB97M-V, 19.8 in PBE0-D3(BJ) and 86.0 in r²SCAN-D4. As free-energy barriers, in ωB97M-V, 8 differences between them of over 0.2 eV (0.68 on average) were 29% off, and 100% had the right sign. So ωB97M-V missed our pass mark (tenfold, with differences under 50% off and 85% right in sign). No transition metal's rate was checked, nor the slowing at low pressure. These rates aren't in the simulation.", "RhF6": {"fastest_at_400_°C": "RhF6 → RhF5 + F", "doubts": ["The total lacks RhF6 → RhF4 + F2, which has no rate but may be faster."], "log10 of a ceiling on the calculated channels' forward rate per second at 200, 300 and 400 °C": {"ωB97M-V": [-1.2, 1.2, 2.8], "PBE0-D3(BJ)": [-3.8, -0.8, 1.2], "r²SCAN-D4": [-11.2, -6.3, -3.1], "ωB97M(2)": [-4.0, -0.9, 1.1], "CCSD(T)": [-1.9, 0.7, 2.3]}}, "AlH(CH3)2": {"fastest_at_400_°C": "AlH(CH3)2 → AlH(CH3) + CH3", "log10 of a ceiling on the calculated channels' forward rate per second at 200, 300 and 400 °C": {"ωB97M-V": [-20.9, -14.0, -9.5], "PBE0-D3(BJ)": [-19.9, -12.5, -7.8], "r²SCAN-D4": [-18.8, -11.5, -6.9], "ωB97M(2)": [-21.1, -13.9, -9.3], "CCSD(T)": [-20.2, -13.2, -8.7]}, "notes_on_the_results": {"doubts": ["The splitting of Al2H2(CH3)4 or Al3H3(CH3)6 isn't counted as decomposition. In ωB97M-V, under 0.1% of the formula units in 10 Pa are single AlH(CH3)2 at 100 °C, and 99.9% at 400 °C. The total lacks their reactions with each other, and the oligomers' own channels."]}}}}, "simulated_growth": {"about": "Simulated every 25 °C. Growth is the metal's atoms a nm² in the last cycle, and counts from 0.15. It's unlimited, as in chemical vapour deposition, if it's over 30 or if a dose of the precursor by itself still deposits over a quarter as much after 200 to 1,900 s of it, on the shared steps, which lack any traps or routes that this cycle's add. That deposit may then still be changing, by tenfold or more. What one reactant deposits otherwise is named at about that share, and etching is a net loss of the metal. Such rates assume an endless supply of gas. Self-limited growth needn't be saturated, since the cycle may clear the residues that stop a reactant by itself. A window is where growth is self-limited, the metal's share of the deposit is within 9 at.% of the film's, the precursor doesn't go on depositing with its residues, and no foreign solid is named. One is named only if it's favoured at the end of every dose (in unlimited growth, of the precursor's), among the elements and the incomplete set of compounds, nearly all binary, that were calculated. The face also has to hold over one atom a nm² of each of its foreign elements, even if only in whole ligands, so a solid may be favoured within a window too. Of several, the one that gains most for each of its atoms is named, though another may be more stable. Where the cycles swing, and no solid passes that test in all of them, one that passes it in over half of them is named. Wherever growth passed those tests as self-limited, up to five cycles were also run with the precursor's dose 100 times as long, and likewise with that of any co-reactant with Al or Zn. The precursor's part of a deposit is its metal, and that co-reactant's is all the rest. Unless that part was then under 4.5 atoms a nm², or under 7.5 times the usual growth, whole runs followed with the dose 10 and 100 times as long, and one that swings gives its mean. A rise from one length to the next is steep if each usual dose's length adds over 0.15 atoms a nm², and over a quarter of the usual growth. Growth doesn't count as self-limited where that part passes 45 atoms a nm² (80 for the precursor on a metal, with a co-reactant of Si or B, or with one of Al or Zn where the precursor alone deposits under 0.15) with or after a steep rise, even if it then levels off. Where the hundredfold dose gave under 45, but over 13.5 and over 22.5 times the usual growth, a dose 1,000 times as long was run too, which counts only if its own rise is steep. All those runs start from the clean face, which a longer dose can poison sooner, so a rise can be missed. The amounts are given up to 400 °C, and not for the further runs. All four functionals put every checked deposition from a halide, a carbonyl or RuO4 too far uphill, by about half of its enthalpy's mean size, so a lack of growth, or etching, may be false even where they agree.", "doubt": "AlF or AlF3 or RhF4 or RhF5 leaves as fast as its vapour pressure in the model allows at 75 to 100 and 350 to 500 °C in rev-vdW-DF2; 150 to 175 and 500 to 650 °C in r²SCAN+rVV10; 125 to 175 and 400 to 550 °C in optB88-vdW; 150 to 175 °C in RPBE. That rate is an upper bound, and the pressure can be several powers of ten off, so any etching, onset or end of growth there is unsure. At 375 °C in rev-vdW-DF2; 375 to 400 °C in optB88-vdW the cycles don't settle, but swing, and their mean is given. Such swings need the model's uniform layer, and may not be real. In rev-vdW-DF2 at 350 to 400 °C a dose converts or removes nearly all of the main solid in the one layer within reach, so with a deeper reach it might go on. Near or below the simulated amounts of F*, DFT's layers rebuild the face or react, so their saturation is unsure, and a real face may go on reacting.", "rev-vdW-DF2": {"outcomes": {"50 to 75 °C": "self-limited growth, off the film's composition, with solid C favoured", "100 to 125 °C": "self-limited growth, off the film's composition", "150 to 175 °C": "no growth of RhAl, with solid AlF3 favoured", "200 °C": "no growth of RhAl, with solid C favoured", "225 to 300 °C": "no growth of RhAl, with solid C favoured; the co-reactant by itself, from the clean face, goes on depositing its own metal", "325 °C": "no growth of RhAl, with solid AlF3 favoured; the co-reactant by itself, from the clean face, goes on depositing its own metal", "350 °C": "the cycles deposit an excess of the co-reactant's metal, off the film's composition, with solid C favoured; a dose converts or removes nearly all of the main solid within reach, so the amounts may depend on that assumed depth; the co-reactant by itself, from the clean face, goes on depositing its own metal", "375 °C": "the cycles deposit an excess of the co-reactant's metal, with solid C favoured; a dose converts or removes nearly all of the main solid within reach, so the amounts may depend on that assumed depth; the co-reactant by itself, from the clean face, goes on depositing its own metal", "400 to 650 °C": "the cycles deposit an excess of the co-reactant's metal, off the film's composition, with solid C favoured; a dose converts or removes nearly all of the main solid within reach, so the amounts may depend on that assumed depth; the co-reactant by itself, from the clean face, goes on depositing its own metal"}, "°C": [100, 150, 200, 250, 300, 350, 400], "Rh in a cycle": [5.8, 0, 0, 0, 0, 3.8, 4.1], "Al in a cycle": [0, 0, 0, 0, 0, 300, 2300], "Rh from the precursor alone": [0, 0, 0, 0, 0, 0, 0], "atoms from AlH(CH3)2 alone, in one dose after a long exposure of the clean face": [0, 0, 0.11, 2.3, 34, 330, 2400], "where_the_film_loses_almost_only_Al,_which_can't_last": "325 °C", "where_the_layer_swings_from_cycle_to_cycle_so_that_the_last_ones'_mean_is_given": "375 °C"}, "r²SCAN+rVV10": {"outcomes": {"75 °C": "self-limited growth, off the film's composition", "100 °C": "self-limited growth, off the film's composition, with solid C favoured", "125 to 175 °C": "self-limited growth, off the film's composition", "200 °C": "no growth of RhAl, with solid AlF3 favoured", "225 °C": "no growth of RhAl, with solid C favoured", "250 to 275 °C": "no growth of RhAl, with solid C favoured; the co-reactant by itself, from the clean face, goes on depositing its own metal", "300 °C": "growth, with solid C favoured; the co-reactant by itself, from the clean face, goes on depositing its own metal", "325 to 400 °C": "no growth of RhAl, with solid C favoured; the co-reactant by itself, from the clean face, goes on depositing its own metal", "425 to 475 °C": "no growth of RhAl, with solid AlF3 favoured; the co-reactant by itself, from the clean face, goes on depositing its own metal", "500 to 650 °C": "the cycles deposit an excess of the co-reactant's metal, off the film's composition, with solid C favoured; a dose converts or removes nearly all of the main solid within reach, so the amounts may depend on that assumed depth; the co-reactant by itself, from the clean face, goes on depositing its own metal"}, "°C": [100, 150, 200, 250, 300, 350, 400], "Rh in a cycle": [5.3, 5.9, 0, 0, 3.4, 0, 0], "Al in a cycle": [0, 0, 0, 0, 3.4, 0, -0.011], "Rh from the precursor alone": [0, 0, 0, 0, 0, 0, 0], "atoms from AlH(CH3)2 alone, in one dose after a long exposure of the clean face": [0, 0, 0, 0.22, 3.3, 38, 320], "where_the_film_loses_almost_only_Al,_which_can't_last": "400 and 450 to 475 °C", "where_the_layer_swings_from_cycle_to_cycle_so_that_the_last_ones'_mean_is_given": "500 °C"}, "optB88-vdW": {"outcomes": {"50 to 175 °C": "self-limited growth, off the film's composition, with solid C favoured", "200 °C": "no growth of RhAl, with solid C favoured", "225 to 275 °C": "no growth of RhAl, with solid C favoured; the co-reactant by itself, from the clean face, goes on depositing its own metal", "300 to 350 °C": "no growth of RhAl, with solid AlF3 favoured; the co-reactant by itself, from the clean face, goes on depositing its own metal", "375 °C": "the cycles deposit an excess of the co-reactant's metal, with solid AlF3 favoured; a dose converts or removes nearly all of the main solid within reach, so the amounts may depend on that assumed depth; the co-reactant by itself, from the clean face, goes on depositing its own metal", "400 °C": "the cycles deposit an excess of the co-reactant's metal, with solid C favoured; a dose converts or removes nearly all of the main solid within reach, so the amounts may depend on that assumed depth; the co-reactant by itself, from the clean face, goes on depositing its own metal", "425 to 650 °C": "the cycles deposit an excess of the co-reactant's metal, off the film's composition, with solid C favoured; a dose converts or removes nearly all of the main solid within reach, so the amounts may depend on that assumed depth; the co-reactant by itself, from the clean face, goes on depositing its own metal"}, "°C": [100, 150, 200, 250, 300, 350, 400], "Rh in a cycle": [5.4, 5.3, 0, 0, 0, 0, 0.13], "Al in a cycle": [0, 0, 0, 0, 0, -0.036, 7.8], "Rh from the precursor alone": [0, 0, 0, 0, 0, 0, 0], "atoms from AlH(CH3)2 alone, in one dose after a long exposure of the clean face": [0, 0, 0.081, 1.8, 28, 240, 1400], "still_changing_in_the_last_cycle": "175 °C", "where_the_film_loses_almost_only_Al,_which_can't_last": "325 to 350 °C", "where_the_layer_swings_from_cycle_to_cycle_so_that_the_last_ones'_mean_is_given": "375 to 425 °C"}, "RPBE": {"outcomes": {"50 to 150 °C": "self-limited growth, off the film's composition", "175 to 325 °C": "self-limited growth, off the film's composition, with solid C favoured", "350 to 375 °C": "growth, off the film's composition, with solid C favoured; the co-reactant by itself, from the clean face, goes on depositing its own metal", "400 to 425 °C": "growth, with solid C favoured; a dose converts or removes nearly all of the main solid within reach, so the amounts may depend on that assumed depth; the co-reactant by itself, from the clean face, goes on depositing its own metal", "450 °C": "growth, off the film's composition, with solid C favoured; a dose converts or removes nearly all of the main solid within reach, so the amounts may depend on that assumed depth; the co-reactant by itself, from the clean face, goes on depositing its own metal", "475 to 650 °C": "the cycles deposit an excess of the co-reactant's metal, off the film's composition, with solid C favoured; a dose converts or removes nearly all of the main solid within reach, so the amounts may depend on that assumed depth; the co-reactant by itself, from the clean face, goes on depositing its own metal"}, "°C": [100, 150, 200, 250, 300, 350, 400], "Rh in a cycle": [2.0, 2.6, 2.3, 2.6, 3.1, 3.2, 2.4], "Al in a cycle": [0, 0, 0, 0, 0.013, 0.17, 2.3], "Rh from the precursor alone": [0, 0, 0, 0, 0, 0, 0], "atoms from AlH(CH3)2 alone, in one dose after a long exposure of the clean face": [0, 0, 0, 0, 0.071, 0.94, 7.3], "still_changing_in_the_last_cycle": "200 °C"}, "rev-vdW-DF2, if every adsorbate crowds every other": {"50 to 250 °C": "no growth of RhAl, with solid AlF3 favoured", "275 to 500 °C": "no growth of RhAl, with solid AlF3 favoured; the co-reactant by itself, from the clean face, goes on depositing its own metal", "525 °C": "no growth of RhAl, with solid RhF3 favoured; the co-reactant by itself, from the clean face, goes on depositing its own metal", "550 to 650 °C": "no growth of RhAl; the co-reactant by itself, from the clean face, goes on depositing its own metal"}, "rev-vdW-DF2, if a metal atom can join or leave the film with one halogen, as at a kink": {"50 to 75 °C": "self-limited growth, off the film's composition, with solid C favoured", "100 to 125 °C": "self-limited growth, off the film's composition", "150 to 175 °C": "no growth of RhAl, with solid AlF3 favoured", "200 °C": "no growth of RhAl, with solid C favoured", "225 to 300 °C": "no growth of RhAl, with solid C favoured; the co-reactant by itself, from the clean face, goes on depositing its own metal", "325 °C": "no growth of RhAl, with solid AlF3 favoured; the co-reactant by itself, from the clean face, goes on depositing its own metal", "350 °C": "the cycles deposit an excess of the co-reactant's metal, off the film's composition, with solid C favoured; a dose converts or removes nearly all of the main solid within reach, so the amounts may depend on that assumed depth; the co-reactant by itself, from the clean face, goes on depositing its own metal", "375 °C": "the cycles deposit an excess of the co-reactant's metal, with solid C favoured; a dose converts or removes nearly all of the main solid within reach, so the amounts may depend on that assumed depth; the co-reactant by itself, from the clean face, goes on depositing its own metal", "400 to 650 °C": "the cycles deposit an excess of the co-reactant's metal, off the film's composition, with solid C favoured; a dose converts or removes nearly all of the main solid within reach, so the amounts may depend on that assumed depth; the co-reactant by itself, from the clean face, goes on depositing its own metal"}}, "one_simulated_cycle": {"about": "Cycle 100 of rev-vdW-DF2's simulation at 100 °C, on each nm². Only the largest amounts are given.", "doses": [{"dose": "RhF6", "gases_given_off_less_taken_up": {"RhF6(g)": -12, "RhF5(g)": 6.1, "Al(CH3)F2(g)": 2.8, "CH4(g)": 2.1, "C2H4(g)": 0.86, "HF(g)": 0.69, "RhF4(g)": 0.57}, "left_after_its_purge": {"F*": 7.8, "AlF3*": 4.8, "RhF5*": 2.2, "RhF4*": 0.54}, "change_in_solids": {"Rh(s)": 3.0}}, {"dose": "AlH(CH3)2", "gases_given_off_less_taken_up": {"[AlH(CH3)2]2(g)": -17, "H2(g)": 16, "Al(CH3)F2(g)": 13, "Al(CH3)2F(g)": 9.5, "Al(CH3)3(g)": 9.2, "CH4(g)": 2.2, "AlH(CH3)2(g)": -1.2}, "left_after_its_purge": {"Al(CH3)*": 7.8, "AlF*": 0.17}, "change_in_solids": {"Rh(s)": 2.8}}]}, "simulated_window_up_to_400_°C": {"rev-vdW-DF2": "none", "r²SCAN+rVV10": "none", "optB88-vdW": "none", "RPBE": "none", "agreement": "No functional has one.", "rev-vdW-DF2, if every adsorbate crowds every other": "none", "rev-vdW-DF2, if the steps whose tops weren't found have no barrier": "none", "rev-vdW-DF2, if a metal atom can join or leave the film with one halogen, as at a kink": "none", "self-limited growth, without the window's other conditions": {"rev-vdW-DF2": "50 to 125 °C", "r²SCAN+rVV10": "50 to 175 °C", "optB88-vdW": "50 to 175 °C", "RPBE": "50 to 325 °C"}}}